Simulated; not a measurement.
{"formula": "Tl2GeF6", "space_group": "P-3m1", "property": "electric field gradients and quadrupole couplings", "method": {"name": "r²SCAN", "program": "dft", "known_error": "In our tests on 74 crystals, 83 quadrupole couplings of various elements lay typically 10% from the measured ones, and within 25% four times in five, though small ones can be far off."}, "notes": ["The gradients are for atoms at rest. Vzz is the tensor's principal value of largest size. A coupling is the size of eQVzz/h, for the isotope's tabulated quadrupole moment Q (Stone, IAEA, INDC(NDS)-0833, 2021).", "Spin–orbit coupling is left out, which can move the gradients at and beside Tl. In our tests it moved some heavy elements' by next to nothing, and Bi's in Bi₂Se₃ by over half.", "We haven't compared a gradient at Tl with measurement, so the known error doesn't cover it.", "The remaining notes are on the crystal's structure and ground state.", "Without spin–orbit coupling, the gap in r²SCAN of a halide of Tl or Pb is typically about 10% too narrow.", "With spin–orbit coupling a gap in r²SCAN is usually too narrow, so it needn't be nearer the real one than the gap without."], "values": {"sites": {"Tl": {"Vzz_1e21_V_per_m2": 3.19, "asymmetry": 0.0}, "Ge": {"Vzz_1e21_V_per_m2": 0.84, "asymmetry": 0.0, "Vzz_axis": "along c", "isotope": "73Ge", "quadrupole_coupling_size_MHz": 3.98, "highest_NQR_line_MHz": 0.663}, "F": {"Vzz_1e21_V_per_m2": 13.1, "asymmetry": 0.13}}}, "structure": {"cell": {"a": 5.843, "c": 4.83}, "sites": [["Tl", "2d", "1/3", "2/3", 0.3003], ["Ge", "1a", 0, 0, 0], ["F", "6i", 0.1476, 0.8524, 0.7889]], "relaxed_in": "r²SCAN", "starting_structure": "a calculated one from the Materials Project"}, "ground_state": {"method": "r²SCAN", "program": "dft", "energy_above_hull_meV_per_atom": 0, "magnetic_order": "none"}, "notes_on_the_results": {"notes": ["By Löwdin's projections, Ge's p orbital along the axis of Vzz holds 0.46 electrons, and the two across it 0.48 each on average. These counts move charge from anions to cations, so they compare only between sites with like neighbours, and to about 0.03 electron. In our tests an imbalance of under 0.2 electron followed the gradient poorly."]}, "run_times": {"this_property": ["r²SCAN single point with electric field gradients (9 atoms, 384 k-points): 12 s on 4 vCPUs (Intel Xeon).", "r²SCAN single point (9 atoms, 384 k-points): 13 s on 4 vCPUs (Intel Xeon).", "Together these used 1.7 vCPU-minutes."]}}